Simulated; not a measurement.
{"formula": "CuCr5S8", "space_group": "F-43m", "property": "magnetocrystalline anisotropy and orbital moments", "method": {"name": "r²SCAN with spin–orbit coupling, by second variation with a local stand-in for r²SCAN's exchange–correlation kernel in the spins' response", "program": "dft", "known_error": "We haven't tested its orbital moments against measurements."}, "notes": ["Orbital moments are means over a site's atoms, within atomic spheres, in second variation, and positive where parallel to the atom's spin.", "The finest k-mesh has 216 points, with 139 empty bands and a smearing of 0.1 eV.", "An element's sites are numbered as they come in the structure.", "The remaining notes are on the crystal's structure and ground state.", "Without a U, r²SCAN can turn an insulating sulfide or selenide with moments into a metal, as r²SCAN did GaV₄S₈ in our tests, though most such metals had no gap in HSE06 either.", "r²SCAN can give a metal moments that are too large, or that the real one lacks, and can choose the wrong order.", "r²SCAN's large moments on Cr made several metals' volumes over 5% too large in our tests."], "caution": "The crystal's structure or ground state is in some doubt; see the notes after the results.", "values": {"anisotropy_constant_MJ_per_m3": null, "spin_magnetisation_T": 0.71, "orbital_moments_μB": {"spins along a": {"Cu": 0.014, "Cr1": -0.021, "Cr2": -0.019}}}, "structure": {"cell": {"a": 9.95}, "sites": [["Cu", "4a", 0, 0, 0], ["Cr", "4c", 0.25, 0.25, 0.25], ["Cr", "16e", 0.6277, 0.6277, 0.6277], ["S", "16e", 0.3841, 0.3841, 0.3841], ["S", "16e", 0.8673, 0.8673, 0.8673]], "relaxed_in": "r²SCAN", "starting_structure": "a calculated one, made by putting other elements into a structure from the Materials Project or the Crystallography Open Database and relaxing it with the learned potential PET-OMat"}, "ground_state": {"method": "r²SCAN", "program": "dft", "energy_above_hull_meV_per_atom": 15, "magnetic_order": "ferromagnetic"}, "notes_on_the_results": {"notes": ["Spin–orbit coupling is added to the collinear state by second variation. In r²SCAN the spin moments within atomic spheres are Cu −0.14, Cr1 3.05, Cr2 2.80, S1 −0.13, S2 −0.12 μB.", "The crystal and its order are cubic, so to second order in the coupling no direction is favoured. The fourth-order constant that is left isn't calculated. In a metal it is usually some hundredths of a MJ/m³, but can be much more where an atom has a large orbital moment.", "The remaining notes are on the crystal's structure and ground state.", "The Cr ions lie on a symmetry axis and, by a rough count from the net moment, may have their d level partly filled, and no run started from a Jahn–Teller distortion that alternates from ion to ion. So r²SCAN could have missed a gap that needs such a distortion, or an order of the orbitals or charges.", "The ground state's Fermi level lies about 0.6 eV below a gap of about 0.4 eV, with 2 holes between them for every 14 atoms."]}, "run_times": {"this_property": ["r²SCAN single point with force-theorem magnetic anisotropy (14 atoms, 6×6×6 k-mesh, spin-polarised): 40 s on 16 vCPUs (AMD EPYC)."]}}